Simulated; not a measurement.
{"material": "amorphous Al₄₈Ge₄₀Zr₁₂ oxide", "nominal_atomic_percent": {"Al": 17.39, "Ge": 14.49, "O": 63.77, "Zr": 4.35}, "how_its_cells_were_made": "The learned potential PET-MAD-S 1.6 cooled 6 melts of about 101 atoms (starting temperature 3200 to 3600 K) at 70 to 79 K/ps, with its pressure corrected to DFT's, to 45% of their starting temperature, and then to 300 K in a few ps. VASP, in r²SCAN+rVV10 without spin, then relaxed each glass's atoms and volume at 0 K. Springs kept the hot anions from pairing. So fast a quench leaves more disorder than a real glass has, and the composition may really crystallise or unmix.", "cell": "Number 6 of 6. One cell's values scatter about the glass's.", "atoms_in_the_cell": {"Al": 18, "Ge": 15, "O": 65, "Zr": 4}, "structure": {"method": "A learned potential's quench, last relaxed in r²SCAN+rVV10 by our DFT code.", "cubic_cell_side_angstrom": 10.708, "positions_angstrom": {"Al": [[2.4, 4.22, 8.71], [7.59, 7.21, 4.14], [1.66, 10.21, 10.51], [2.9, 1.28, 8.02], [8.37, 7.06, 9.54], [3.25, 7.15, 10.08], [8.85, 10.15, 3.24], [4.3, 0.31, 3.67], [3.86, 3.46, 3.66], [5.88, 6.67, 1.02], [10.09, 4.06, 10.26], [4.37, 4.26, 0.57], [1.72, 3.92, 1.06], [6.64, 8.9, 2.47], [9.1, 9.5, 0.15], [10.52, 1.33, 1.31], [1.29, 10.42, 3.17], [8.53, 1.88, 10.07]], "Ge": [[9.85, 1.8, 4.45], [2.22, 9.49, 5.89], [8.18, 10.57, 6.51], [5.44, 1.54, 9.53], [3.76, 6.76, 7.41], [4.69, 7.99, 4.66], [4.41, 9.89, 0.69], [7.45, 3.88, 1.66], [6.63, 2.43, 4.07], [6.72, 5.88, 6.62], [0.41, 6.93, 0.67], [10.36, 5.71, 8.0], [0.04, 9.05, 8.15], [2.38, 5.89, 4.9], [0.27, 7.74, 3.68]], "O": [[7.01, 2.34, 2.34], [8.51, 3.39, 0.34], [9.43, 0.61, 0.13], [7.28, 7.07, 7.83], [5.53, 8.62, 1.06], [1.49, 7.11, 10.05], [10.42, 2.18, 6.18], [6.18, 7.44, 5.31], [2.31, 2.92, 7.48], [4.17, 0.39, 1.87], [6.67, 7.09, 2.6], [1.19, 0.18, 1.44], [2.22, 6.3, 6.59], [6.81, 9.65, 7.05], [10.01, 7.43, 8.09], [5.51, 3.76, 4.12], [7.21, 4.34, 7.31], [4.2, 6.19, 0.53], [6.05, 4.82, 1.23], [5.11, 9.28, 3.55], [9.73, 10.09, 7.23], [0.43, 2.8, 0.65], [7.12, 1.27, 9.43], [8.57, 4.78, 2.62], [8.83, 0.27, 4.88], [6.78, 6.99, 10.27], [8.17, 8.98, 9.46], [2.26, 0.7, 9.49], [1.68, 9.03, 7.59], [5.18, 10.44, 9.91], [9.51, 1.16, 2.74], [5.16, 2.78, 10.68], [4.94, 5.73, 6.65], [3.32, 1.84, 4.09], [3.22, 3.95, 2.08], [0.71, 4.65, 8.9], [3.3, 5.73, 8.78], [2.79, 3.88, 10.38], [9.18, 5.45, 9.36], [2.43, 0.52, 6.45], [2.74, 9.96, 4.1], [9.39, 7.0, 3.82], [9.51, 7.6, 0.34], [5.88, 0.9, 4.35], [4.31, 7.92, 8.71], [0.14, 3.33, 4.01], [0.14, 9.51, 9.87], [2.74, 4.17, 4.86], [9.99, 4.91, 6.52], [1.01, 8.36, 5.18], [1.14, 7.58, 2.12], [10.49, 9.43, 3.17], [8.29, 2.94, 4.76], [0.82, 5.96, 4.14], [3.61, 6.75, 3.99], [2.97, 9.0, 0.17], [4.6, 1.61, 8.05], [0.79, 0.91, 4.33], [7.72, 8.99, 3.94], [8.06, 9.7, 1.63], [7.72, 1.46, 6.94], [9.57, 2.78, 8.97], [7.79, 5.72, 5.17], [3.77, 8.49, 6.13], [0.35, 5.15, 0.86]], "Zr": [[9.57, 4.93, 4.31], [8.72, 3.09, 7.14], [6.31, 8.75, 8.73], [1.73, 2.37, 5.49]]}}, "density": {"method": "The volume that VASP's r²SCAN+rVV10 gave after the learned potential's quench.", "known_error": "It was 4% from the measured density (root mean square) in 45 oxide glasses and dense films.", "g_per_cm3": 4.03}, "thermal_conductivity": {"method": "Calculated by the harmonic theory of Allen and Feldman, in r²SCAN+rVV10 without spin, by our plane-wave PAW DFT code. That relaxed the cell's atoms again at its volume, to 0.003 eV/Å, and found its force constants by perturbation theory, at 500 eV and Γ. They were interpolated to 4×4×4 wavevectors, with the long-ranged forces of the Born charges. A mode's diffusivity sums its couplings to the others by the heat flux, and we gave that sum's delta function a Gaussian's standard deviation of 1.3 meV, which is four spacings of the lower half of the modes. The modes have Bose–Einstein statistics, and the structure is frozen at every temperature. Anharmonicity, the long free paths of sound waves, any electrons' heat and a film's interfaces are left out.", "known_error": "It usually reads low, and it failed its check on films. For about 55 bulk oxide glasses at room temperature, it gave a median 0.8 of the measured value, and 0.65 to 1.1 for eight in ten. About a quarter of those were measured as diffusivities, which we multiplied by our own heat capacities. For 19 oxide and nitride films the median was 0.8 too, but that range was 0.5 to 1.6, and it predicted the changes between one laboratory's films no better than assuming none. In–Zn and In–Ga–Zn oxides read 0.45 to 0.75, and no oxide of Hf or Zr could be checked. Other temperatures are nearly unchecked, and the cold values can be much lower still, as Si₃N₄'s was at 100 K.", "at_300_k_w_per_m_k": 0.955, "along_x_y_and_z_at_300_k_w_per_m_k": [0.966, 1.02, 0.875], "by_temperature_w_per_m_k": {"100 K": 0.438, "150 K": 0.632, "200 K": 0.774, "250 K": 0.878, "300 K": 0.955, "400 K": 1.05, "500 K": 1.11, "600 K": 1.15}}, "dielectric_response": {"method": "Perturbation theory in r²SCAN+rVV10 by our DFT code, on a shifted 2×2×2 mesh, with the ions' part from the harmonic modes at Γ. One soft mode can dominate that part in a cell.", "known_error": "These weren't themselves checked against measurements. In 356 oxide cells both constants were a median 2% above those of a method in VASP, whose static constant erred by about 25% against measured oxides. That one was 1.6 to 1.8 times too high for five of nine films with much La or Zr, and only 0.4 to 0.6 of the four highest measured constants, those of Nb₂O₅, SrTa₂O₆, LaLuO₃ and a bismuth borate.", "electronic_dielectric_constant": 3.16, "static_dielectric_constant": 8.88, "mean_born_charges_e": {"Al": 2.88, "Ge": 3.49, "O": -1.9, "Zr": 4.76}}, "run_times": ["r²SCAN+rVV10 relaxation, perturbation theory with a field and Allen–Feldman sums in our DFT code (102 atoms): 455 s on 16 vCPUs (AMD EPYC)."]}